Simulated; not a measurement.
{"step": "CHNH2* → NH2* + CH*", "face": "Ni(111)", "about": "Part of a network of reactions for the thermal atomic layer deposition of Ni on itself. The slab was cut from the crystal at rev-vdW-DF2's lattice (a = 3.497 Å), and is 6.1 Å thick, with its lowest 50% of atoms held. It's a magnet in rev-vdW-DF2, with up to 0.7 μB on an atom, and the learned potentials that proposed its structures take no spin. In rev-vdW-DF2's tests of this slab with Cl, CO and an adatom, a finer k-mesh than the energies' moved an energy of adsorption by up to 0.01 eV (0.8%), a wider cell (where the site was the same) by 0.007 eV (0.4%), and more held layers by 0.01 eV (0.6%), where the percentages are of those energies' mean size. r²SCAN+rVV10 makes the clean slab a stronger magnet than rev-vdW-DF2 does (0.81 μB an atom against 0.65), and can stand apart on it: counted from CH₄ and H₂, it puts a C atom 0.48 eV higher, against at most 0.13 on the pure metals without spin.", "method": "Plane-wave PAW DFT in our DFT code. rev-vdW-DF2 made the structures and vibrations, from starts that learned potentials proposed, and r²SCAN+rVV10, optB88-vdW and RPBE are single points on those structures. optB88-vdW is close kin to rev-vdW-DF2, so their agreement shows little, and RPBE has no dispersion, so it binds large fragments too weakly. A star marks what is adsorbed. Each fragment is alone in its cell on a clean face, where a film that grows is crowded and rough. Energies are electronic, with no zero-point energy unless they say so. The slab is Ni64, with its lowest 32 atoms held, in a cell of 0.85 nm² by 22.5 Å, with a dipole correction. Its k-mesh is 2×2 shifted for structures and 3×3 shifted for energies, which are extrapolated from a Gaussian smearing of 0.2 eV. Each energy had a search for lower electronic states. rev-vdW-DF2's also tested for a magnet, and the other methods have spin only where it found one. Wavenumbers are with the slab held still, so by the reduced mass the stretch of a bond to one of its atoms is too low, by up to about half where that atom is much the lighter. Reactants and products are each at their lowest found, and apart, from runs that aren't among those timed here. Atoms count as bonded within 1.22 times the sum of their covalent radii plus 0.1 Å, and hollows of different stacking aren't told apart.", "search": "The learned potential PET-MAD began 18 scans and 40 guesses with the bonds half made, and refined the lowest, which it also tried at 24 other places. Another learned potential climbed from 32 copies of the lowest tops. DFT tried 3 of the lowest paths, and a lower one may exist. Moves between sites and conformers are taken to be faster than the step. One calculator jumped between all these structures, which is the likely cause of any warning on its trajectory's energy.", "known_errors": ["Against 15 barriers of small molecules on Ru, Rh, Ir and NiAl, derived from measurements (three are those of functionals that match molecular beams, one of them RPBE), the mean absolute error was 0.41 eV (46% of the mean size) in rev-vdW-DF2, 0.50 (55%) in r²SCAN+rVV10, 0.35 (39%) in optB88-vdW and 0.16 (18%) in RPBE. On average rev-vdW-DF2 put the 7 from the gas 0.56 eV (77%) too low, the 5 splittings on the surface 0.29 eV (31%) too low and the 3 recombinations 0.28 eV (22%) too high. In rev-vdW-DF2, 29 differences between them of over 0.2 eV (0.87 on average) were 58% off, and 86% had the right sign. So rev-vdW-DF2 missed our pass mark (0.2 eV and 25%, with differences under 50% off and 85% right in sign). RPBE met it. Trends between faces are barely tested. No measured case had a halogen, a precursor or a large ligand, or was on Mo or a silicide.", "A random 162 steps were searched again on PET-MAD alone, about three times as hard and from another seed. In rev-vdW-DF2 its top was over 0.1 eV lower (about 14% of a typical barrier) in 24, and that much higher in 11. Only 10 of the lower ones were converged saddles that lead to the products, and those were at most 0.5 eV lower.", "As a test of the program alone, VASP made r²SCAN+rVV10 single points on the same structures for 1099 steps of smaller fragments without spin. Its barriers differed from our DFT code's by a mean 0.004 eV (0.6% of their mean size), and by at most 0.03."], "outcome": "The top is a saddle that was converged on DFT's forces, with a negative curvature along its mode. DFT relaxations from its two sides gave the structures before and after it. Those could stop at 0.05 eV/Å, so either may be a shelf and no true minimum.", "top_above_the_reactants_eV": {"rev-vdW-DF2": 0.83, "r²SCAN+rVV10": 0.88, "optB88-vdW": 0.81, "RPBE": 0.85, "range": "0.07 eV, 8% of their mean size (0.07 eV without RPBE)"}, "reaction_energy_eV": {"rev-vdW-DF2": -0.47, "r²SCAN+rVV10": -0.5, "optB88-vdW": -0.47, "RPBE": -0.42, "range": "0.08 eV, 17% of their mean size (0.03 eV without RPBE)", "signs": "agree"}, "rates": {"about": "By transition-state theory, at kT/h over the highest in free energy of the top and the two sides, with no tunnelling, diffusion or count of equivalent paths. Where two fragments meet, a constant is per site, and is to be multiplied by both coverages. The adsorbate's atoms vibrate harmonically on a rigid slab, with imaginary modes and those under 50 cm⁻¹ raised to that, which understates the entropy of what is loosely bound.", "°C": [200, 300, 400], "forward": {"rev-vdW-DF2_zero_point_change_to_the_top_eV": -0.1, "rev-vdW-DF2_prefactor_over_the_top_at_300_°C_per_s": "1.8e+13", "log10_rate_constant_per_s": {"rev-vdW-DF2": [5.4, 6.9, 7.9], "r²SCAN+rVV10": [4.9, 6.4, 7.5], "optB88-vdW": [5.6, 7.0, 8.0], "RPBE": [5.2, 6.7, 7.7], "range": [0.7, 0.6, 0.5], "range_without_RPBE": [0.7, 0.6, 0.5]}}, "backward": {"rev-vdW-DF2_zero_point_change_to_the_top_eV": -0.03, "rev-vdW-DF2_prefactor_over_the_top_at_300_°C_per_s": "1.8e+13", "log10_rate_constant_per_s": {"rev-vdW-DF2": [-0.2, 2.2, 3.9], "r²SCAN+rVV10": [-1.2, 1.4, 3.2], "optB88-vdW": [-0.1, 2.3, 3.9], "RPBE": [0.0, 2.3, 4.0], "range": [1.2, 0.9, 0.8], "range_without_RPBE": [1.1, 0.9, 0.7]}}}, "in_rev-vdW-DF2": {"apart": {"CHNH2*": "C to 2 Ni; N to 1 Ni", "CH*": "C to 3 Ni", "NH2*": "N to 2 Ni"}, "along_the_path": {"before": {"eV_against_the_top_on_the_structures_mesh": -0.79, "parting_C1–N3_Å": 1.47, "bonded": "C to 2 Ni; N to 1 Ni"}, "top": {"eV_against_the_top_on_the_structures_mesh": 0.0, "parting_C1–N3_Å": 2.09, "bonded": "C to 3 Ni; N to 1 Ni"}, "after": {"eV_against_the_top_on_the_structures_mesh": -1.26, "parting_C1–N3_Å": 4.04, "bonded": "C to 3 Ni; N to 2 Ni"}}, "at_the_top": {"bonds_to_the_slab_Å": {"C1–Ni(s)": [1.85, 1.85, 1.97], "N3–Ni(s)": [1.87]}, "own_bonds_Å": {"C1–H2": 1.1, "N3–H4": 1.02, "N3–H5": 1.02}, "bader_charge_e": -0.51, "bader_charges_e": {"C1": -0.39, "H2": 0.08, "N3": -0.94, "H4": 0.37, "H5": 0.37}, "work_function_eV": {"clean": 5.33, "with_it": 4.56}, "d_band_centre_of_the_bonded_atoms_when_clean_eV": -1.46, "moment_of_the_cell_μB": {"clean": 41.45, "with_it": 39.88}, "largest_move_of_a_slab_atom_Å": 0.16, "wavenumbers_cm-1": "394i 98 173 399 452 525 562 639 647 664 859 1452 2996 3343 3456", "structure_Å": "C1 0.00 0.00 1.29; H2 -0.30 0.17 2.33; N3 1.73 -1.00 1.89; H4 2.21 -0.30 2.47; H5 1.37 -1.76 2.47; Ni(s) -0.19 -1.37 0.05; Ni(s) -1.36 0.78 0.09; Ni(s) 1.09 0.85 0.05; Ni(s) 2.35 -1.36 0.16"}}, "run_times": ["a search for a fragment's poses with the learned potential PET-MAD (69 atoms): 142 s on 16 vCPUs (AMD EPYC).", "a search for a step's saddles with the learned potential PET-MAD (69 atoms): 828 s on 16 vCPUs (Intel Xeon).", "rev-vdW-DF2 search for a saddle and its ends in our DFT code, with the learned potential PET-MAD choosing the steps (69 atoms): 2,524 s on 16 vCPUs (Intel Xeon).", "rev-vdW-DF2 relaxation of a slab in our DFT code (64 atoms): 78 s on 16 vCPUs (AMD EPYC).", "rev-vdW-DF2 single point on a slab in our DFT code, with a search for lower electronic states, 3 runs (64 to 69 atoms): 121 to 168 s each on 16 vCPUs (AMD EPYC, Intel Xeon).", "r²SCAN+rVV10 single point on a slab in our DFT code, with a search for lower electronic states, 2 runs (64 to 69 atoms): 550 to 614 s each on 16 vCPUs (AMD EPYC, Intel Xeon).", "optB88-vdW single point on a slab in our DFT code, with a search for lower electronic states, 2 runs (64 to 69 atoms): 158 to 201 s each on 16 vCPUs (AMD EPYC, Intel Xeon).", "RPBE single point on a slab in our DFT code, with a search for lower electronic states, 2 runs (64 to 69 atoms): 114 to 316 s each on 16 vCPUs (AMD EPYC, Intel Xeon).", "searches for saddles and their ends with a learned potential, and not DFT (69 atoms): 9 s on one shared H100.", "rev-vdW-DF2 force constants of an adsorbate by finite differences in our DFT code (69 atoms): 613 s on 16 vCPUs (AMD EPYC)."]}